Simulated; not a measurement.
{"formula": "RuCuP", "space_group": "Pmn2_1", "property": "plasma frequency and Fermi velocity", "method": {"name": "r²SCAN", "program": "The DFT code and BoltzTraP2 26.3.1", "known_error": "In our tests on 28 metals, its plasma frequencies missed the measured ones by 13% in the median and were mostly too high, most of all in the magnets Fe and FeSn, at 1.7 and 2.6 times the measured."}, "notes": ["BoltzTraP2 interpolated the bands from 385 irreducible k-points. The sums over the Fermi surface are at 300 K, without spin–orbit coupling. The plasma frequency is Drude's, unscreened. All electrons are taken to have one mean free path λ, which isn't calculated. Correlations that make electrons heavier are left out."], "structure": {"cell": {"a": 3.689, "b": 5.347, "c": 4.248}, "sites": [["Ru", "2a", 0, 0.0402, 0], ["Cu", "2a", 0, 0.5932, 0.266], ["P", "2a", 0, 0.2203, 0.4908]], "relaxed_in": "r²SCAN", "starting_structure": "a calculated one from the Alexandria database"}, "values": {"plasma_frequency_eV": 3.94, "rms_fermi_velocity_1e5_m_per_s": 6.43, "resistivity_times_mean_free_path_1e-16_ohm_m2": 21.1, "lowest_plasma_frequency_eV": 3.62, "highest_plasma_frequency_eV": 4.41, "resistivity_times_mean_free_path_along_best_axis_1e-16_ohm_m2": 17.2, "resistivity_times_mean_free_path_along_worst_axis_1e-16_ohm_m2": 23.9}, "ground_state": {"method": "r²SCAN", "program": "dft", "energy_above_hull_meV_per_atom": 44, "magnetic_order": "none"}, "notes_on_the_results": {"notes": ["The plasma frequency is 4.41 eV along c, 3.74 along a and 3.62 along b, with a root mean square of 3.94. On their own k-mesh, these sums have 0.20 states per eV and atom at the Fermi level.", "The resistivity times λ is 17.2 × 10⁻¹⁶ Ω m² along c, 23.9 along b and 23.9 along a, with a harmonic mean of 21.1."]}, "run_times": {"this_property": ["r²SCAN single point with band energies, 2 runs (6 atoms, 540 k-points): 18 s (bands at 160 k-points) and 26 s (bands at 320 k-points) on 4 vCPUs.", "r²SCAN single point with band energies (6 atoms, 540 k-points, bands at 385 k-points): 8 s on 16 vCPUs (AMD EPYC).", "BoltzTraP2, band interpolation and Boltzmann transport, 2 runs (6 atoms, 4 bands): 6 s (160 irreducible k-points) and 8 s (385 irreducible k-points) on 4 vCPUs (AMD EPYC).", "Together these used 6.0 vCPU-minutes."]}}